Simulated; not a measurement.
{"formula": "Y2TiIr3", "space_group": "P6_3/mmc", "property": "Mössbauer parameters", "of": {"nucleus": "193Ir"}, "method": {"name": "r²SCAN", "program": "dft", "known_error": "These runs use's own PAW data, which differ from the ground state's."}, "notes": ["Spin–orbit coupling is left out, which can move the gradients at and beside Ir. In our tests it moved some heavy elements' by next to nothing, and Bi's in Bi₂Se₃ by over half."], "structure": {"cell": {"a": 5.6, "c": 8.049}, "sites": [["Y", "4f", "1/3", "2/3", 0.0607], ["Ti", "2a", 0, 0, 0], ["Ir", "6h", 0.8299, 0.6598, 0.25]], "relaxed_in": "r²SCAN", "starting_structure": "a guess, made by putting other elements into another crystal's structure, and relaxing or resizing it with learned potentials"}, "values": {"sites": {"Ir": {"isomer_shift_mm_per_s": 1.29, "quadrupole_splitting_mm_per_s": 4.91, "Vzz_1e21_V_per_m2": 31.3, "asymmetry": 0.31, "Vzz_axis": "along c"}}}, "ground_state": {"method": "r²SCAN", "program": "dft", "energy_above_hull_meV_per_atom": 0, "magnetic_order": "none"}, "notes_on_the_results": {"notes": ["The parameters are for atoms at rest. Velocities are for the γ ray of 73 keV. The splitting has the sign of eQVzz, for the ground level's tabulated quadrupole moment Q of +751 mb (Stone, IAEA, INDC(NDS)-0833, 2021).", "By Löwdin's projections in the DFT code, Ir's d orbitals hold 8.03 electrons, and dxy + dx²−y² − (dxz + dyz)/2 − dz² is −0.08, with z along the axis of Vzz. These counts move charge from anions to cations, so they compare only between sites with like neighbours, and to about 0.03 electron. A positive imbalance makes Vzz more positive, but uneven p orbitals, which aren't counted, often outweigh it.", "The isomer shift is against Ir metal, from the density at the nucleus by a straight line that is fitted to the measured shifts of 7 sites. So few sites make the known error itself unsure, and five of them are complex ions, which we calculated in salts of our own choice."]}, "run_times": {"this_property": ["r²SCAN single point with electric field gradients (12 atoms, 1,152 k-points): 44 s on 4 vCPUs (Intel Xeon).", "r²SCAN single point with electric field gradients on a coarser k-mesh as a check (12 atoms, 486 k-points): 26 s on 4 vCPUs (Intel Xeon).", "r²SCAN single point (12 atoms, 486 k-points): 32 s on 4 vCPUs (AMD EPYC).", "Together these used 6.8 vCPU-minutes."]}}